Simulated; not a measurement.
{"formula": "C4H6LiN3O6", "space_group": "P-1", "property": "relaxed structure and formation energy", "method": {"name": "r²SCAN+rVV10", "program": "dft", "known_error": "On molecular and organic crystals with hydrogen in our tests, none with a Hubbard U, it put 14 formation energies 0.1 eV per atom below their measured enthalpies, and made volumes 5% too small, on average. Its competing phases and elements may have used any of our builds. Put on one zero, their energies agreed within 0.13 meV per atom in nine of ten, but about one magnetic run in fifty ended in another state."}, "notes": ["The hull is built from a list of measured and predicted phases of these elements, in the same method. Most of those were relaxed by a learned potential and then loosely by DFT, which in a few left the potential's cell as it was.", "The formation energy leaves out zero-point energy, which matters with so much hydrogen, and in our tests those of compounds rich in N–H bonds lay 0.06 to 0.19 eV per atom below their measured enthalpies.", "The cohesive energy is relative to free atoms, and not to free molecules.", "An organic compound can lie far above the hull and still keep, since its bonds change only over high barriers.", "The groups are judged by their atoms' distances, and leave out bonds to metals.", "A label such as C1 counts that element's sites, in the structure's order.", "The formation energy is relative to bcc Li, graphite, O₂ molecules, N₂ molecules and H₂ molecules.", "Our list of phases has no other structure of this formula, so none was compared.", "In a crystal of molecules, the gap in r²SCAN+rVV10 was typically 35 to 45% narrower than by G₀W₀ in our tests."], "structure": {"cell": {"a": 5.003, "b": 7.746, "c": 10.006, "alpha": 67.61, "beta": 77.72, "gamma": 87.35}, "sites": [["Li", "2i", 0.0117, 0.1694, 0.0146], ["C", "2i", -0.0031, 0.7398, 0.7256], ["C", "2i", 0.0817, 0.7054, 0.4691], ["C", "2i", 0.1223, 0.6715, 0.6193], ["C", "2i", 0.2294, 0.1348, 0.2673], ["O", "2i", 0.1241, 0.2025, 0.5686], ["O", "2i", 0.2148, 0.0752, 0.8616], ["O", "2i", 0.2314, 0.6964, 0.1101], ["O", "2i", 0.2529, 0.6421, 0.3906], ["O", "2i", 0.2935, 0.0918, 0.1588], ["O", "2i", 0.3567, 0.0729, 0.3772], ["N", "2i", 0.1208, 0.6697, 0.8418], ["N", "2i", 0.3143, 0.5618, 0.6804], ["N", "2i", 0.3119, 0.5607, 0.8148], ["H", "2i", 0.1882, 0.1268, 0.76], ["H", "2i", 0.2312, 0.6926, 0.209], ["H", "2i", 0.273, 0.1241, 0.4579], ["H", "2i", 0.3862, 0.6248, 0.089], ["H", "2i", 0.4017, 0.0303, 0.8554], ["H", "2i", 0.4565, 0.4864, 0.6363]], "relaxed_in": "r²SCAN+rVV10", "before_relaxation": {"source": "a measured one from the Crystallography Open Database", "space_group": "P-1", "cell": {"a": 5.158, "b": 8.074, "c": 10.088, "alpha": 68.65, "beta": 77.89, "gamma": 85.13}, "sites": [["Li", "2i", 0.0078, 0.1671, 0.0173], ["C", "2i", 0.0032, 0.7428, 0.721], ["C", "2i", 0.0855, 0.7054, 0.4664], ["C", "2i", 0.1273, 0.6755, 0.6157], ["C", "2i", 0.2232, 0.1342, 0.2701], ["O", "2i", 0.1138, 0.2026, 0.5721], ["O", "2i", 0.2099, 0.0676, 0.8659], ["O", "2i", 0.2271, 0.6948, 0.1083], ["O", "2i", 0.2496, 0.6364, 0.3919], ["O", "2i", 0.2871, 0.0932, 0.162], ["O", "2i", 0.3492, 0.0736, 0.3785], ["N", "2i", 0.1271, 0.6764, 0.8365], ["N", "2i", 0.3186, 0.5706, 0.675], ["N", "2i", 0.3207, 0.5699, 0.808], ["H", "2i", 0.1785, 0.1218, 0.7811], ["H", "2i", 0.1935, 0.6996, 0.193], ["H", "2i", 0.2816, 0.1152, 0.4409], ["H", "2i", 0.357, 0.6234, 0.1044], ["H", "2i", 0.3755, 0.0548, 0.8647], ["H", "2i", 0.4279, 0.5104, 0.6327]]}}, "values": {"formation_energy_eV_per_atom": -0.841, "energy_above_hull_meV_per_atom": 149, "cohesive_energy_eV_per_atom": 4.74, "band_gap_eV": 3.92, "gap_is_direct": false, "least_direct_gap_eV": 3.98, "density_g_per_cm3": 1.89, "volume_Å3_per_atom": 8.75, "magnetic_order": "none", "covalent_groups_of_non_metals_per_formula_unit": {"C4H2N3O4": 1, "H2O": 2}, "dimensions_of_bonding": 0, "is_polar": false, "nearest_neighbours_Å": {"O–H": 0.97, "N–H": 1.03, "C–O": 1.23, "N–N": 1.3, "C–N": 1.34, "Li–O": 1.91}, "neighbours": {"Li": "4 O at 1.91 to 2.13 Å and 1 N at 2.22 Å [LiO₄N square pyramid]", "C1 and C3": "1 N at 1.34 to 1.35 Å and 2 C at 1.39 to 1.48 Å", "C2 and C4": "2 O at 1.23 to 1.31 Å (122 to 126° apart) and 1 C at 1.47 to 1.48 Å", "O1 and O4": "1 C at 1.25 to 1.27 Å", "O2": "2 H at 0.98 Å (105° apart) and 2 Li at 2.01 and 2.05 Å (Li–O–Li 86°)", "O3": "2 H at 0.97 and 0.98 Å (105° apart) and 1 Li at 1.91 Å", "O5": "1 C at 1.23 Å and 1 Li at 2.13 Å", "O6": "1 H at 1.03 Å and 1 C at 1.31 Å", "N1": "1 N at 1.30 Å, 1 C at 1.35 Å (N–N–C 109°) and 1 Li at 2.22 Å", "N2": "1 H at 1.03 Å, 1 N at 1.34 Å and 1 C at 1.34 Å (N–N–C 111°)", "N3": "2 N at 1.30 and 1.34 Å (108° apart)", "H1 and H5": "1 O at 0.98 Å, facing 1 O at 1.77 to 1.87 Å (O–H···O 168 to 174°)", "H2 and H3": "1 O at 0.98 to 1.03 Å, facing 1 O at 1.51 to 1.73 Å (O–H···O 169 to 174°)", "H4": "1 O at 0.97 Å, facing 1 N at 2.15 Å (O–H···N 144°)", "H6": "1 N at 1.03 Å, facing 1 O at 1.76 Å (N–H···O 161°)"}, "shortest_distances_of_other_pairs_Å": {"Li–Li": 2.76}, "lowest_mixture_of_other_formulas": [{"formula": "C3H3O3N3", "space_group": "C2/c", "share_of_atoms": 0.45, "formation_energy_eV_per_atom": -0.711, "structure_is_from": "the Materials Project"}, {"formula": "NH4HCO3", "space_group": "Pccn", "share_of_atoms": 0.375, "formation_energy_eV_per_atom": -0.965, "structure_is_from": "the Materials Project"}, {"formula": "Li2CO3", "space_group": "C2/c", "share_of_atoms": 0.15, "formation_energy_eV_per_atom": -2.05, "structure_is_from": "the Materials Project"}, {"formula": "C", "share_of_atoms": 0.025}], "energy_above_that_mixture_meV_per_atom": 149}, "measured": ["Measured at 298 K: a = 5.158 Å, b = 8.074 Å, c = 10.088 Å, α = 68.65°, β = 77.89° and γ = 85.13° (Yang et al., CrystEngComm, 2020; COD 7240406). The relaxed volume is 8.5% smaller. In the measured cell, the relaxed fractional coordinates put every atom but H within 0.09 Å of its measured place, and every H within 0.27 Å. A measured place of H is often rough, above all where it was found with X-rays, which hardly see H and put it too near the atom that it is bonded to.", "Measured: volume 9.40 Å³/atom (293 K, diffraction).", "Measured: volume 9.56 Å³/atom (298 K, diffraction)."], "notes_on_the_results": {"notes": ["DFT reaches this structure both by itself and after a learned potential has taken the relaxation's first steps. No distortion of lower symmetry was looked for, except any that an order of spins or orbitals brings, so the crystal may be unstable against one.", "Its volume ends 8% smaller than in the measured structure from which it began. The calculation leaves out thermal and zero-point expansion.", "Through its 4 O and 1 N, Li shares an edge with 1 Li. That count leaves out C.", "The strongest bonds, judged by their lengths, form separate Li₂C₈O₁₂N₆H₁₂ groups, and the shortest contact between those is O–H at 1.73 Å. Between atoms other than H it is O–O at 2.70 Å.", "No moments survive from a start with parallel spins.", "The band gap is indirect, from Γ to the zone-boundary point k = (0, 0.5, 0.5). The least direct gap lies at the zone-boundary point k = (0, 0.5, 0). Here k is in the reciprocal axes of the conventional cell."]}, "run_times": {"relaxation_and_ground_state": ["The learned potential PET-MAD, first guess at the structure, which DFT may not use (40 atoms): 38 s on 4 vCPUs (AMD EPYC).", "r²SCAN+rVV10 single point, 2 runs (40 atoms, 30 k-points, spin-polarised): 10 s each on 16 vCPUs (AMD EPYC).", "r²SCAN+rVV10 relaxation, 5 runs (40 atoms): from 8 s (30 k-points, 2 steps) to 25 s (30 k-points, 14 steps) on 16 vCPUs (AMD EPYC), summing to 83 s.", "r²SCAN+rVV10 single point with band energies, 3 runs (40 atoms, 30 k-points): from 8 s (bands at 30 k-points) to 20 s (bands at 113 k-points) on 16 vCPUs (AMD EPYC), summing to 42 s.", "Together these used 41 vCPU-minutes."]}}